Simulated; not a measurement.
{"formula": "NaCaIrH6", "space_group": "F-43m", "property": "electric field gradients and quadrupole couplings", "method": {"name": "r²SCAN", "program": "dft", "known_error": "In our tests on 74 crystals, 83 quadrupole couplings of various elements lay typically 10% from the measured ones, and within 25% four times in five, though small ones can be far off."}, "notes": ["The gradients are for atoms at rest. Vzz is the tensor's principal value of largest size. A coupling is the size of eQVzz/h, for the isotope's tabulated quadrupole moment Q (Stone, IAEA, INDC(NDS)-0833, 2021).", "Spin–orbit coupling is left out, which can move the gradients at and beside Ir. In our tests it moved some heavy elements' by next to nothing, and Bi's in Bi₂Se₃ by over half.", "Our tests had no ²H.", "The remaining notes are on the crystal's structure and ground state.", "The gap in r²SCAN is typically 20 to 30% too narrow, by our tests.", "With spin–orbit coupling a gap in r²SCAN is usually too narrow, so it needn't be nearer the real one than the gap without."], "values": {"sites": {"Na": {"Vzz_1e21_V_per_m2": 0.0}, "Ca": {"Vzz_1e21_V_per_m2": 0.0}, "Ir": {"Vzz_1e21_V_per_m2": 0.0}, "H": {"Vzz_1e21_V_per_m2": 1.17, "asymmetry": 0.13, "Vzz_axis": "along ⟨100⟩ (towards a neighbouring Ir)", "isotope": "2H", "quadrupole_coupling_size_MHz": 0.081, "highest_NQR_line_MHz": 0.063}}}, "structure": {"cell": {"a": 7.175}, "sites": [["Na", "4a", 0, 0, 0], ["Ca", "4b", 0.5, 0.5, 0.5], ["Ir", "4c", 0.25, 0.25, 0.25], ["H", "24g", 0.0177, 0.25, 0.25]], "relaxed_in": "r²SCAN", "starting_structure": "a calculated one from the Materials Project"}, "ground_state": {"method": "r²SCAN", "program": "dft", "energy_above_hull_meV_per_atom": 0, "magnetic_order": "none"}, "notes_on_the_results": {"notes": ["Among the atoms of H, Vzz lies along 3 different directions."]}, "run_times": {"this_property": ["r²SCAN single point with electric field gradients (9 atoms, 432 k-points): 4 s on 4 vCPUs (AMD EPYC)."]}}